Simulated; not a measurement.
{"formula": "In3AlAs4", "space_group": "P-43m", "property": "a dopant's or impurity's charge states, levels and formation energy", "of": {"defect": "interstitial W"}, "series": ["Guests between the atoms in In3AlAs4 (P-43m)", "W between the atoms in different crystals"], "results": {"r²SCAN+rVV10": {"method": {"name": "r²SCAN+rVV10 supercell at one k-point, searched from several starting structures in PBEsol, with more supplied afterwards, corrected for its size, and set against HSE06's band edges, with the energies of the states that are stable or nearly so from a larger supercell of 96 atoms at four k-points", "program": "VASP 6.6.1 for the supercells and the alignment of the band edges, and our DFT code for the host's permittivities, gap in HSE06 and competing phases, with our own scripts for the search, the relaxations and the size correction", "known_error": "As it's run here, against 10 measured levels of interstitials (all in Si or Ge), this method was 0.08 eV off on average, or 7% of the gap (18% at worst), where guessing mid-gap is 27% off. Any that it didn't find in the gap (2) count as at its edge. That passed our mark. As it's run here, against 33 measured levels of 4d and 5d metals on a site (21 in Si or Ge), this method was 0.18 eV off on average, or 14% of the gap (35% at worst), and mostly too high, where guessing mid-gap is 26% off. Any that it didn't find in the gap (5) count as at its edge. That passed our mark. The tests of the method as it's run here weren't blind: the calculation, and our rules for which values count, were refined after results on those cases had been seen, though nothing was fitted to them. Formation energies were checked only for 8 interstitial 3d metals in Si, and were 0.43 eV (16%) from measured ones on average, and mostly too low.", "formation_energies": "They are VASP's, all lowered by 0.07 eV, which is our DFT code's difference from it on single points at a charge of +3, each with its own elements. That is because VASP's PAW files here are lighter."}, "values": {"host_band_gap_in_HSE06_eV": 1.04, "stable_charges": [3, 2, 1, 0], "further_charges_may_be_stable": true, "transition_levels": [{"charges": "+3/+2", "above_valence_band_eV": 0.68, "below_conduction_band_eV": 0.35}, {"charges": "+2/+1", "above_valence_band_eV": 0.69, "below_conduction_band_eV": 0.34}, {"charges": "+1/0", "above_valence_band_eV": null, "below_conduction_band_eV": null}], "formation_energy_with_fermi_level_at_valence_band_top_eV": {"+5": 3.79, "+4": 3.22, "+3": 3.0, "+2": 3.69, "+1": 4.38, "0": null}, "formation_energy_with_fermi_level_in_mid_gap_eV": 4.56, "growth_for_these_energies": {"favours_the_defect": "most", "chemical_potentials_from_elements_at_0_K_eV": {"W": 0.0}, "in_equilibrium_with": ["elemental W"]}, "unpaired_electrons": {"+3": 1, "+2": 2, "+1": 1}, "capture_of_a_carrier": {"check_of_the_relaxation_energy": {"method": "r²SCAN+rVV10 in VASP, on its own structures, corrected for each cell's size", "in_the_first_supercell_at_one_k_point_eV": 0.63, "in_96_atoms_with_four_k_points_eV": 0.99}, "doubt": "In r²SCAN+rVV10 a larger supercell with four k-points makes the relaxation energy 57% higher. Neither cell's value is known to be right. This capture's own is the first cell's, so it and the distance, Huang–Rhys factor, barrier and emission that go with it can't be trusted. The zero-phonon line doesn't depend on it.", "charge_before": 2, "captures": "hole", "zero_phonon_line_eV": 0.68, "relaxation_energy_eV": 0.63, "mean_phonon_energy_meV": null, "huang_rhys_factor": null, "classical_barrier_to_nonradiative_capture_eV": null, "emission_peak_if_radiative_eV": null, "emission_width_at_300_K_eV": null}}, "bader_charges": {"method": "Bader's partition of r²SCAN+rVV10's density in our DFT code, on VASP's structures and spins, in units of e. They are usually much smaller than formal charges.", "by_the_cell's_charge": {"+3": {"guest": 0.62, "nearest_neighbours": [{"element": "Al", "count": 1, "mean_charge": 1.99, "in_the_perfect_crystal": 2.08}, {"element": "As", "count": 4, "mean_charge": -0.88, "in_the_perfect_crystal": -1.15}]}, "+2": {"guest": 0.44, "nearest_neighbours": [{"element": "In", "count": 3, "mean_charge": 0.82, "in_the_perfect_crystal": 0.84}, {"element": "Al", "count": 1, "mean_charge": 2.12, "in_the_perfect_crystal": 2.08}, {"element": "As", "count": 6, "mean_charge": -1.11, "in_the_perfect_crystal": -1.15}]}, "+1": {"guest": 0.27, "nearest_neighbours": [{"element": "In", "count": 3, "mean_charge": 0.79, "in_the_perfect_crystal": 0.84}, {"element": "Al", "count": 1, "mean_charge": 2.13, "in_the_perfect_crystal": 2.08}, {"element": "As", "count": 6, "mean_charge": -1.13, "in_the_perfect_crystal": -1.15}]}}}, "second_code": {"method": "Our DFT code repeated the stable states in r²SCAN+rVV10 as single points on VASP's structures and spins, with its own PAW files and its own energies of the elements. It then searched each for a lower electronic state, with the spin free and the atoms held. The structures, the band edges, any change in a larger supercell and any hydrogen-like estimate are taken from the first calculation, so those aren't checked.", "levels_above_valence_band": {"(+3/+2)": {"VASP_eV": 0.68, "dft_eV": 0.69, "difference_as_percent_of_the_gap": 0.3}, "(+2/+1)": {"VASP_eV": 0.69, "dft_eV": 0.72, "difference_as_percent_of_the_gap": 2.1}}, "formation_energy_from_the_elements_in_mid_gap": {"VASP_eV": 4.62, "dft_eV": 4.56, "difference_as_percent": -1.4}, "search_by_charge": {"+3": "It found no state more than 0.05 eV lower.", "+2": "It found no state more than 0.05 eV lower.", "+1": "It found no state more than 0.05 eV lower."}}}, "HSE06": {"method": {"name": "HSE06 supercell at one k-point, with the atoms relaxed from where r²SCAN+rVV10 left them after a search in PBEsol, and from the structures that were supplied afterwards, and corrected for its size, with r²SCAN+rVV10's changes of energy in a larger supercell of 96 atoms at four k-points", "program": "Our DFT code, after the semilocal runs in VASP 6.6.1, with our own scripts for the search, the relaxations and the size correction", "known_error": "As it's run here, against 9 measured levels of interstitials (all in Si or Ge), this method was 0.13 eV off on average, or 12% of the gap (28% at worst), where guessing mid-gap is 26% off. Any that it didn't find in the gap (2) count as at its edge. That missed our pass mark, since it lacked over a fifth of the levels. It gave no value for 1 more. As it's run here, against 33 measured levels of 4d and 5d metals on a site (21 in Si or Ge), this method was 0.12 eV off on average, or 10% of the gap (32% at worst), and mostly too high, where guessing mid-gap is 26% off. Any that it didn't find in the gap (6) count as at its edge. That passed our mark. The tests of the method as it's run here weren't blind: the calculation, and our rules for which values count, were refined after results on those cases had been seen, though nothing was fitted to them."}, "values": {"host_band_gap_eV": 1.04, "stable_charges": [3, 2, 1, 0], "further_charges_may_be_stable": true, "transition_levels": [{"charges": "+3/+2", "above_valence_band_eV": 0.55, "below_conduction_band_eV": 0.49}, {"charges": "+2/+1", "above_valence_band_eV": 0.77, "below_conduction_band_eV": 0.26}, {"charges": "+1/0", "above_valence_band_eV": null, "below_conduction_band_eV": null}], "capture_of_a_carrier": {"check_of_the_relaxation_energy": {"method": "r²SCAN+rVV10 in VASP, on its own structures, corrected for each cell's size", "in_the_first_supercell_at_one_k_point_eV": 0.63, "in_96_atoms_with_four_k_points_eV": 0.99}, "doubt": "In r²SCAN+rVV10 a larger supercell with four k-points makes the relaxation energy 57% higher. Neither cell's value is known to be right. This capture's own is the first cell's, so it and the distance, Huang–Rhys factor, barrier and emission that go with it can't be trusted. The zero-phonon line doesn't depend on it.", "charge_before": 2, "captures": "hole", "zero_phonon_line_eV": 0.55, "relaxation_energy_eV": 0.57, "mean_phonon_energy_meV": null, "huang_rhys_factor": null, "classical_barrier_to_nonradiative_capture_eV": null, "emission_peak_if_radiative_eV": null, "emission_width_at_300_K_eV": null}}}, "DD-RSH-CAM": {"method": {"name": "DD-RSH-CAM supercell at one k-point, with the atoms relaxed from where r²SCAN+rVV10 left them after a search in PBEsol, and from the structures that were supplied afterwards, and corrected for its size, with r²SCAN+rVV10's changes of energy in a larger supercell of 96 atoms at four k-points", "program": "Our DFT code, after the semilocal runs in VASP 6.6.1, with our own scripts for the search, the relaxations and the size correction", "known_error": "As it's run here, against 9 measured levels of interstitials (all in Si or Ge), this method was 0.23 eV off on average, or 20% of the gap (54% at worst), and mostly too high, where guessing mid-gap is 26% off. Any that it didn't find in the gap (2) count as at its edge. That missed our pass mark, since it lacked over a fifth of the levels. It gave no value for 1 more. As it's run here, against 31 measured levels of 4d and 5d metals on a site (21 in Si or Ge), this method was 0.17 eV off on average, or 13% of the gap (32% at worst), and mostly too high, where guessing mid-gap is 25% off. Any that it didn't find in the gap (6) count as at its edge. That passed our mark. It gave no value for 2 more. The tests of the method as it's run here weren't blind: the calculation, and our rules for which values count, were refined after results on those cases had been seen, though nothing was fitted to them."}, "values": {"host_band_gap_eV": 1.15, "stable_charges": [3, 2, 1, 0], "further_charges_may_be_stable": true, "transition_levels": [{"charges": "+3/+2", "above_valence_band_eV": 0.49, "below_conduction_band_eV": 0.66}, {"charges": "+2/+1", "above_valence_band_eV": 0.83, "below_conduction_band_eV": 0.33}, {"charges": "+1/0", "above_valence_band_eV": null, "below_conduction_band_eV": null}], "capture_of_a_carrier": {"check_of_the_relaxation_energy": {"method": "r²SCAN+rVV10 in VASP, on its own structures, corrected for each cell's size", "in_the_first_supercell_at_one_k_point_eV": 0.2, "in_96_atoms_with_four_k_points_eV": 0.06, "note": "If the defect's level is nearly degenerate, those four can hide a real Jahn–Teller distortion, and that cell's value may itself be too low."}, "doubt": "In r²SCAN+rVV10 a larger supercell with four k-points makes the relaxation energy 70% lower. If the defect's level is nearly degenerate, those four can hide a real Jahn–Teller distortion, and that cell's value may itself be too low. Neither cell's value is known to be right. This capture's own is the first cell's, so it and the distance, Huang–Rhys factor, barrier and emission that go with it can't be trusted. The zero-phonon line doesn't depend on it.", "charge_before": 3, "captures": "electron", "zero_phonon_line_eV": 0.66, "relaxation_energy_eV": 0.39, "mean_phonon_energy_meV": null, "huang_rhys_factor": null, "classical_barrier_to_nonradiative_capture_eV": null, "emission_peak_if_radiative_eV": null, "emission_width_at_300_K_eV": null}}}}, "agreement": "The functionals r²SCAN+rVV10, HSE06 and DD-RSH-CAM agree that this defect can turn positive (a donor level), and that it is stable at a charge of +3, +2, +1 and 0. A level counts here however deep it is, and needn't dope the crystal. Further charges may be stable in each. Of the levels that can be compared, (+3/+2) differs most: r²SCAN+rVV10, HSE06 and DD-RSH-CAM put it 65%, 53% and 43% of the way up their gaps, and differ by 22% of the gap. Levels that aren't settled in r²SCAN+rVV10, HSE06 and DD-RSH-CAM are left out of this comparison, and may differ more. These results aren't independent: they share the structures that were supplied, the hybrids otherwise start from r²SCAN+rVV10's structures and spins, or from each other's, and try no other charge, and r²SCAN+rVV10 takes HSE06's band edges.", "formation_energy_from_the_elements_in_mid_gap": {"about": "The guest comes from its element at 0 K, and any atom that it replaces returns to its own, so no compound limits their chemical potentials. The Fermi level is in the middle of HSE06's gap, and each method has its own lowest charge there. The elements have r²SCAN's structures and magnetic orders in each method, but for weak moments and moves worth under 0.05 eV, and any change that r²SCAN found in a larger supercell is added in each. Unless it's noted otherwise, the r²SCAN and rev-vdW-DF2 values are VASP's, shifted by our DFT code's difference from it on single points in r²SCAN. The HSE06 value comes from the same code and supercells as its levels, with no dispersion forces. The rev-vdW-DF2 value comes from single points in VASP on r²SCAN's structures and spins, at each charge within 0.5 eV of the lowest in r²SCAN. HSE06's and rev-vdW-DF2's formation energies haven't been checked against measurements. HSE06's value rests on elemental W, and a hybrid is poorly suited to a metal with partly filled d bands.", "r²SCAN+rVV10": {"program": "VASP, shifted towards our DFT code", "charge": 3, "energy_eV": 4.56}, "HSE06": {"program": "our DFT code", "charge": 3, "energy_eV": 4.61, "by_charge_with_fermi_level_at_valence_band_top_eV": {"+3": 3.05, "+2": 3.6, "+1": 4.37}}, "rev-vdW-DF2": {"program": "VASP, shifted towards our DFT code", "charge": 3, "energy_eV": 4.46}, "agreement": {"on_the_sign": "they agree", "spread_eV": 0.15, "spread_as_percent_of_the_mean_size": 3}}, "explaining_quantities": {"about": "These are for the first supercell, and the charges that came out stable, except those whose energy is only an estimate. Each functional relaxes from the last one's structure, and stops once it's predicted to gain under 8 meV more (16 in r²SCAN, after its first step), so distances may be a few hundredths of an Å off its own minimum, or still the last one's. One k-point can split bonds that should be equal, by as much as 6% for a soft centre in a narrow gap, and so a splitting of that size doesn't show a real distortion. A guest's move off its site may be false too. Orbitals are Kohn–Sham ones at the supercell's one k-point, which misses the band edges, and count from that functional's own valence-band top with no correction for the cell's charge, so they aren't transition levels. The nearest atoms needn't all be bonded.", "host_band_edges_on_r²SCAN+rVV10's_structure_with_the_mean_potentials_aligned": {"r²SCAN+rVV10": {"valence_band_top_eV": 0.0, "conduction_band_bottom_eV": 0.74}, "HSE06": {"valence_band_top_eV": -0.17, "conduction_band_bottom_eV": 0.87}}, "host_static_permittivity_in_r²SCAN_principal_values": [13.6, 13.6, 13.6], "r²SCAN+rVV10": {"moments_and_shares": "within VASP's atomic spheres", "by_charge": {"+3": {"no_atom_moved_in_this_functional": true, "nearest_atoms_Å": {"As": [2.46, 2.46, 2.51, 2.51], "Al": [2.69]}, "largest_move_of_a_host_atom_Å": 2.8, "the_cell's_moment_μB": 1, "moment_on_the_guest_μB": 0.83, "highest_filled_orbital": {"eV": 0.07, "percent_on_the_guest": 55}, "lowest_empty_orbital": {"eV": 0.83, "percent_on_the_guest": 32}}, "+2": {"no_atom_moved_in_this_functional": true, "nearest_atoms_Å": {"Al": [2.61], "As": [2.79, 2.8, 2.85, 2.95, 2.96, 2.96], "In": [2.85, 2.93, 2.94]}, "largest_move_of_a_host_atom_Å": 0.36, "the_cell's_moment_μB": 2, "moment_on_the_guest_μB": 1.5, "highest_filled_orbital": {"eV": 0.39, "percent_on_the_guest": 72}, "lowest_empty_orbital": {"eV": 1.15, "percent_on_the_guest": 67}}, "+1": {"no_atom_moved_in_this_functional": true, "nearest_atoms_Å": {"Al": [2.61], "In": [2.8, 2.81, 2.92], "As": [2.82, 2.85, 2.89, 2.89, 2.9, 3.13]}, "largest_move_of_a_host_atom_Å": 0.34, "the_cell's_moment_μB": 1, "moment_on_the_guest_μB": 0.77, "highest_filled_orbital": {"eV": 0.66, "percent_on_the_guest": 64}, "lowest_empty_orbital": {"eV": 1.42, "percent_on_the_guest": 66}}}}, "HSE06": {"moments_and_shares": "Hirshfeld's and Voronoi's, in our DFT code", "by_charge": {"+3": {"no_atom_moved_in_this_functional": true, "nearest_atoms_Å": {"As": [2.46, 2.46, 2.51, 2.51], "Al": [2.69]}, "largest_move_of_a_host_atom_Å": 2.8, "the_cell's_moment_μB": 1, "moment_on_the_guest_μB": 0.82, "highest_filled_orbital": {"eV": -0.04, "percent_on_the_guest": 34}, "lowest_empty_orbital": {"eV": 1.14, "percent_on_the_guest": 20}}, "+2": {"nearest_atoms_Å": {"Al": [2.61], "As": [2.8, 2.81, 2.86, 2.94, 2.95, 2.96], "In": [2.86, 2.93, 2.93]}, "largest_move_of_a_host_atom_Å": 0.35, "the_cell's_moment_μB": 2, "moment_on_the_guest_μB": 1.47, "highest_filled_orbital": {"eV": 0.29, "percent_on_the_guest": 49}, "lowest_empty_orbital": {"eV": 1.64, "percent_on_the_guest": 40}}, "+1": {"nearest_atoms_Å": {"Al": [2.6], "In": [2.8, 2.81, 2.92], "As": [2.83, 2.87, 2.89, 2.9, 2.9, 3.11]}, "largest_move_of_a_host_atom_Å": 0.33, "the_cell's_moment_μB": 1, "moment_on_the_guest_μB": 0.75, "highest_filled_orbital": {"eV": 0.63, "percent_on_the_guest": 44}, "lowest_empty_orbital": {"eV": 1.92, "percent_on_the_guest": 40}}}}, "DD-RSH-CAM": {"moments_and_shares": "Hirshfeld's and Voronoi's, in our DFT code", "by_charge": {"+3": {"no_atom_moved_in_this_functional": true, "nearest_atoms_Å": {"As": [2.46, 2.46, 2.51, 2.51], "Al": [2.69]}, "largest_move_of_a_host_atom_Å": 2.8, "the_cell's_moment_μB": 1, "moment_on_the_guest_μB": 0.88, "highest_filled_orbital": {"eV": -0.04, "percent_on_the_guest": 26}, "lowest_empty_orbital": {"eV": 1.2, "percent_on_the_guest": 19}}, "+2": {"nearest_atoms_Å": {"Al": [2.61], "As": [2.79, 2.8, 2.85, 2.93, 2.94, 2.95], "In": [2.87, 2.94, 2.94]}, "largest_move_of_a_host_atom_Å": 0.36, "the_cell's_moment_μB": 2, "moment_on_the_guest_μB": 1.51, "highest_filled_orbital": {"eV": 0.29, "percent_on_the_guest": 48}, "lowest_empty_orbital": {"eV": 1.72, "percent_on_the_guest": 38}}, "+1": {"nearest_atoms_Å": {"Al": [2.6], "In": [2.81, 2.82, 2.93], "As": [2.82, 2.86, 2.88, 2.89, 2.89, 3.1]}, "largest_move_of_a_host_atom_Å": 0.34, "the_cell's_moment_μB": 1, "moment_on_the_guest_μB": 0.79, "highest_filled_orbital": {"eV": 0.63, "percent_on_the_guest": 44}, "lowest_empty_orbital": {"eV": 1.98, "percent_on_the_guest": 38}}}}}, "structure": {"host": {"relaxed_in": "r²SCAN+rVV10", "relaxed_by": "our DFT code", "cell": {"a": 5.973}, "sites": [["In", "3c", 0, 0.5, 0.5], ["Al", "1a", 0, 0, 0], ["As", "4e", 0.2392, 0.2392, 0.2392]], "starting_structure": "an ordered model of a disordered alloy, made by putting other elements into a structure from the Materials Project or the Crystallography Open Database and relaxing it with the learned potential PET-OMat"}, "defect_in_r²SCAN+rVV10": {"supercell_vectors_Å": [[-5.973, -5.973, 5.973], [-5.973, 5.973, 5.973], [-5.973, 0.0, -11.945]], "the_16_nearest_atoms_from_the_guest_by_charge_Å": {"+3": [["As", 1.44, 1.4, 1.42], ["As", 1.47, -1.41, -1.38], ["As", -1.26, 1.53, -1.55], ["As", -1.28, -1.54, 1.52], ["Al", -2.69, 0.0, -0.02], ["In", 0.08, -2.96, -2.98], ["In", -2.82, -3.18, 0.01], ["In", 0.07, 3.02, 3.0], ["In", -2.87, -0.05, 3.16], ["In", -2.83, 0.04, -3.2], ["In", -2.88, 3.16, -0.09], ["In", 3.08, 0.02, -2.97], ["In", 3.11, 2.95, 0.03], ["In", 3.11, -0.02, 2.96], ["In", 3.08, -2.99, 0.05], ["In", 0.2, -3.11, 3.1]], "+2": [["Al", -1.46, -1.58, 1.48], ["As", -2.79, -0.03, -0.01], ["As", 0.05, -0.04, 2.8], ["As", -0.04, 2.85, 0.04], ["In", 1.6, -1.71, -1.63], ["In", 1.77, 1.66, 1.65], ["In", -1.66, 1.67, -1.75], ["As", 2.95, -0.04, 0.0], ["As", -0.04, -2.96, 0.04], ["As", -0.05, -0.04, -2.96], ["In", -1.44, 1.45, 4.41], ["Al", -1.43, 4.44, 1.4], ["In", 1.5, 4.41, -1.49], ["In", -4.39, -1.53, -1.53], ["In", -4.45, 1.46, 1.43], ["Al", 4.44, -1.49, 1.43]], "+1": [["Al", -1.5, -1.49, 1.53], ["In", -1.63, 1.71, -1.51], ["In", 1.55, 1.7, 1.62], ["As", -0.02, -2.82, 0.03], ["As", -0.07, -0.08, -2.85], ["As", -2.89, -0.09, 0.07], ["As", 2.89, -0.07, 0.05], ["As", -0.01, -0.09, 2.9], ["In", 1.69, -1.7, -1.67], ["As", -0.01, 3.13, 0.03], ["In", 1.45, 1.48, -4.38], ["Al", -1.5, -1.46, -4.38], ["Al", 4.4, -1.47, 1.49], ["In", 4.42, 1.5, -1.45], ["In", -1.5, -4.42, -1.49], ["In", 1.5, -4.41, 1.5]]}}}, "notes": {"on all the methods": ["Charges from +6 to −4 were calculated, in a supercell of 48 atoms whose images lie 10.3 Å apart. There, at one mean-value k-point, away from Γ, VASP relaxed 177 defect structures with PBEsol, and then, with r²SCAN+rVV10, the best at each charge that the defect held. A relaxation stops, often at its first step in the second functional, once it is predicted to gain under 4 meV more in the first or 8 meV in the second (16 after its first step), and that gain is counted. One that runs out of steps may have up to 50 meV left. The size correction (after Kumagai and Oba) uses a static permittivity of 13.6. Of the structures in PBEsol, 84 began from random places, at charges of +5, +4, +3, +2, +1, 0 and −1. Where PBEsol left other forms near the best there, the lowest few were relaxed in r²SCAN+rVV10 too. Last, ten in PBEsol began from the best structure of a nearby charge. That stage, with its finds carried to nearby charges, lowered the first supercell's own state by 0.24 eV at +3 and 0.15 eV at 0. Since the first supercell's size can decide between close structures, three more of them, at charges of +4 and 0, were relaxed in r²SCAN+rVV10 in a larger one too. No clearly lower state came of that. After all that, four more structures were supplied, since other runs of ours suggested a lower state or a further stable charge. At +4 and +3 there were two that we had reached by relaxations, at this charge or others, from a structure that our searches by DFT had found for another guest in this crystal. At +2 and +1 there were two that we had reached by relaxations, at this charge or others, in a further search of spins on some of the structures that this study had found in PBEsol. Each was relaxed in r²SCAN+rVV10 in the first supercell and, if it was sound there, in the larger one, which decides. That lowered r²SCAN+rVV10's own state by 0.20 eV at +4, 0.43 eV at +3, 0.16 eV at +2 and 0.13 eV at +1. Each form that we had reached so was also tried in PBEsol at any nearby charge where it seemed promising, and only the best were supplied.", "But for what was supplied, only its likeliest places and some random ones were calculated, so a lower one may have been missed.", "A guest that takes a host atom's site, and leaves that atom between the others, can count as this defect too, but the search often misses such forms. The values aren't compared with those of the two as separate defects, which may cost less.", "At a charge of +3 it has in effect taken one Al's site in the first supercell, so the atom without a site is the host's.", "Only the nearest neighbours are listed, so longer bonds may be left out.", "Every value leaves out spin–orbit coupling, which in r²SCAN+rVV10 narrows the host's gap by 0.10 eV (14%). It is strong in the 5d shell of W, so any level or spin that involves that shell is less sure.", "The host was relaxed with its symmetry kept. On a coarser k-mesh that both codes took, VASP's gap with the supercell's PAW files differs from our DFT code's in HSE06 by −0.013 eV (−1.3%), and in DD-RSH-CAM by −0.074 eV (−6.4%). The conduction-band bottom is set by our DFT code's gap, so depths below it from VASP's cells would change by as much against VASP's own.", "DD-RSH-CAM's share of exact exchange comes from the electronic permittivity in r²SCAN, and wasn't made self-consistent. Fitted to the screening in the random-phase approximation on r²SCAN's bands, its inverse range is 1.17 Å⁻¹.", "The search can still miss a lower structure. In 91 settled defects of a random sample, twelve further random starting structures at each charge that they held lowered the least energy at some Fermi level by over 0.1 eV in 11, in r²SCAN's first supercell. The median of those falls was 0.4 eV (17% of the gap), and the largest 1.9 eV. Counting unstable charges too, 27 of 424 states fell by over 0.1 eV. This record's values include no such further random structures.", "At a charge of +3 and 0, the stage with random starts replaced the search's earlier state, for a gain of under 0.5 eV. That earlier state may not have gone on to any larger supercell or hybrid, where it could be the lower. ", "To scale any error here, 0.1 eV is 9.6% of this crystal's gap in HSE06. The tests and other runs of ours that the methods' notes cite mostly used earlier builds of the programs."], "on r²SCAN+rVV10": ["Aligned by the mean electrostatic potential, HSE06's valence-band top lies 0.17 eV below r²SCAN+rVV10's, and its conduction-band bottom 0.13 eV above r²SCAN+rVV10's, whose gap is 0.74 eV with the supercell's settings. Unless it is said below, a deep level stays put while those edges move, so its depth changes by that edge's shift.", "With r²SCAN+rVV10, VASP also relaxed the states that are stable or nearly so in a larger supercell, of 96 atoms whose images lie 14.6 Å apart, and corrected them likewise. That changed their energies by −0.27 eV at +4, −0.26 eV at +3, +0.05 eV at +2, +0.01 eV at +1 and −0.07 eV at 0. In that cell they and the perfect crystal were last relaxed with four k-points in place of one, which by itself changed their energies by up to 0.08 eV. The results include those changes, while the structures and the relaxation that follows a capture are the first cell's. Any other charge takes the change of the nearest one that was repeated. Counting from the valence-band top, the first cell alone gave (+3/+2) at 0.37 eV; (+2/+1) at 0.74 eV; (+1/0) not settled. A still larger cell might move (+3/+2) and the formation energy by up to as much again, either way.", "The level (+1/0) isn't given: a further electron may well be held like the one before it, but this method can't show how deeply. It isn't known whether the defect can turn negative.", "At a charge of +3, with one unpaired electron and 78% of the atoms' spin on one W, it has 4 As at 2.46 to 2.51 Å and 1 Al at 2.69 Å, and one Al atom has moved 2.8 Å away from it. At a charge of +2, with two unpaired electrons and 88% of the atoms' spin on one W, it has 1 Al at 2.61 Å, 6 As at 2.79 to 2.96 Å and 3 In at 2.85 to 2.94 Å. At a charge of +1, with one unpaired electron and 86% of the atoms' spin on one W, it has 1 Al at 2.61 Å, 3 In at 2.80 to 2.92 Å and 6 As at 2.82 to 3.13 Å.", "At a charge of +2 the defect can capture a hole from the valence-band top, which frees 0.68 eV. The atoms then rearrange, by 37.0 amu^½ Å in mass-weighted distance, and give 0.63 eV to phonons. Of that relaxation, 0.12 eV is the correction for the cell's size, mostly for the ions' polarisation beyond it. The motion and its forces are only those within the cell. An atom moves by 1.5 Å or more, even to the nearest copy of the final structure. Any error in HSE06's gap passes into these energies. So this capture's relaxation may include a step from one well to another, which one pair of parabolas doesn't describe, and no phonon energy, Huang–Rhys factor, barrier or width is given. This isn't the light of a transition within W's own d or f shells, which wasn't calculated. In our tests of an earlier version of this method in GaN, emission peaks were 0.15 to 0.9 eV too low, or 4 to 26% of its gap. In r²SCAN+rVV10 a larger supercell with four k-points makes the relaxation energy 57% higher. Neither cell's value is known to be right. This capture's own is the first cell's, so it and the distance, Huang–Rhys factor, barrier and emission that go with it can't be trusted. The zero-phonon line doesn't depend on it. The guest has a host atom's site at a charge of +3 but not at +2, so the zero-phonon line and any relaxation energy include that rearrangement, which a capture may not bring about.", "Where W has a partly filled d or f shell, its levels are less sure, since r²SCAN misplaces such a shell.", "These further numbers aren't settled. By r²SCAN+rVV10's own states, at +6, +5, +4, +3, +2, +1, 0, −1, −2, −3 and −4, (+1/0) lies 0.11 eV inside the conduction band.", "These numbers aren't settled, and are only for information. With the Fermi level at the valence-band top, the formation energy came out at 5.41 eV or less at a charge of 0. A bound isn't a run's energy, but that of the next charge with a weakly bound carrier added.", "With the Fermi level at the valence-band top, the formation energy is 4.61 eV at a charge of +6, 6.94 eV at −1, 8.73 eV at −2, 11.04 eV at −3 and 13.30 eV at −4. By these runs those charges are never stable, and in a larger cell the defect may not keep them.", "The size correction reaches 3.5 eV in the first supercell, so the energy at a charge of +5 and +4 is less sure. The charge +2 is stable by only 0.01 eV, which is within this method's error, so it may not be stable at all.", "The chemical potentials rest on energies at 0 K in r²SCAN+rVV10, by our DFT code, of the elements, the host and any competing phases, each relaxed within its symmetry and searched for lower magnetic states in small cells. Those phases were picked from lists of known and predicted crystals by earlier calculations and learned potentials' estimates, so one may have been missed. Unmeasured cells that seem to be only the host with a little of the guest weren't counted."], "on HSE06": ["Our DFT code then relaxed the perfect cell and 22 of the defect's structures in HSE06, on the same lattice but without dispersion forces. The perfect cell's atoms hardly moved. The valence-band top and the gap of 1.04 eV are HSE06's by our DFT code for the crystal's own cell, whose atoms were relaxed likewise, but on a k-mesh and with its symmetry kept. That hardly changed the gap.", "At each structure's end our DFT code searched for a lower electronic state, with the net spin free. The atoms were held in that search, so it can miss a state that is lower only once they have moved. For the states that count it found none more than 0.03 eV lower.", "Last, this hybrid relaxed the defect straight from each supplied structure. At +4, +3, +2 and +1 that gave the state that counts, whose gain on relaxing is from there.", "With r²SCAN+rVV10, VASP also relaxed the states that are stable or nearly so in a larger supercell, of 96 atoms whose images lie 14.6 Å apart, and corrected them likewise. That changed their energies by −0.27 eV at +4, −0.26 eV at +3, +0.05 eV at +2, +0.01 eV at +1 and −0.07 eV at 0. In that cell they and the perfect crystal were last relaxed with four k-points in place of one, which by itself changed their energies by up to 0.08 eV. HSE06 wasn't run in that cell, and its energies at those charges are given the same changes. A still larger cell might move a level by up to as much again, either way. Any other charge takes the change of the nearest one that was repeated.", "As the Fermi level rises through the gap, the defect's charge goes from +3 to +2, then +1, then 0. (+3/+2) lies 0.55 eV above the valence-band top and 0.49 eV below the conduction-band bottom. (+2/+1) lies 0.77 eV above the valence-band top and 0.26 eV below the conduction-band bottom. (+1/0) isn't settled: at a charge of 0, a further electron may well be held like the one before it, but this method can't show by how much. It isn't known whether the defect can turn negative.", "Counting from the valence-band top, the study from r²SCAN+rVV10's energies, in the same gap, has (+3/+2) at 0.68 eV; (+2/+1) at 0.69 eV; (+1/0) not settled.", "At a charge of +3, with one unpaired electron and 77% of the atoms' spin on one W, it has 4 As at 2.46 to 2.51 Å and 1 Al at 2.69 Å, and one Al atom has moved 2.8 Å away from it. At a charge of +2, with two unpaired electrons and 74% of the atoms' spin on one W, it has 1 Al at 2.61 Å, 6 As at 2.80 to 2.96 Å and 3 In at 2.86 to 2.93 Å. At a charge of +1, with one unpaired electron and 74% of the atoms' spin on one W, it has 1 Al at 2.60 Å, 3 In at 2.80 to 2.92 Å and 6 As at 2.83 to 3.11 Å.", "The defect's own relaxation in HSE06 gained 0.02 eV at +6, 0.01 eV at +5, 0.01 eV at +4, 0.00 eV at +3, 0.01 eV at +2, 0.01 eV at +1, 0.01 eV at 0, 0.02 eV at −1, 0.02 eV at −2, 0.02 eV at −3 and 0.01 eV at −4.", "At a charge of +2 the defect can capture a hole from the valence-band top, which frees 0.55 eV. The atoms then rearrange, by 36.9 amu^½ Å in mass-weighted distance, and give 0.57 eV to phonons. Of that relaxation, 0.14 eV is the correction for the cell's size, mostly for the ions' polarisation beyond it. The motion and its forces are only those within the cell. An atom moves by 1.5 Å or more, even to the nearest copy of the final structure. Any error in HSE06's gap passes into these energies. So this capture's relaxation may include a step from one well to another, which one pair of parabolas doesn't describe, and no phonon energy, Huang–Rhys factor, barrier or width is given. This isn't the light of a transition within W's own d or f shells, which wasn't calculated. This hybrid's light, as it's calculated here, wasn't checked against measurement. In r²SCAN+rVV10 a larger supercell with four k-points makes the relaxation energy 57% higher. Neither cell's value is known to be right. This capture's own is the first cell's, so it and the distance, Huang–Rhys factor, barrier and emission that go with it can't be trusted. The zero-phonon line doesn't depend on it. The guest has a host atom's site at a charge of +3 but not at +2, so the zero-phonon line and any relaxation energy include that rearrangement, which a capture may not bring about.", "Where W has a partly filled d or f shell, its levels are less sure, since its starting structures and spins come mostly from semilocal functionals, and a hybrid too can misplace such a shell.", "These further numbers aren't settled. By HSE06's own states, at +6, +5, +4, +3, +2, +1, 0, −1, −2, −3 and −4, (+1/0) lies 0.20 eV inside the conduction band.", "The charge +2 is stable by only 0.11 eV, which is within this method's error, so it may not be stable at all."], "on DD-RSH-CAM": ["Our DFT code then relaxed the perfect cell and 22 of the defect's structures in DD-RSH-CAM, on the same lattice but without dispersion forces. The perfect cell's atoms hardly moved. The valence-band top and the gap of 1.15 eV are DD-RSH-CAM's by our DFT code for the crystal's own cell, whose atoms were relaxed likewise, but on a k-mesh and with its symmetry kept. That hardly changed the gap. DD-RSH-CAM's share of exact exchange falls from 100% at short range to 9% at long range, which is the inverse of the crystal's electronic permittivity, and is half way between at 0.4 Å.", "At each structure's end our DFT code searched for a lower electronic state, with the net spin free. The atoms were held in that search, so it can miss a state that is lower only once they have moved. For the states that count it found none more than 0.03 eV lower.", "Last, this hybrid relaxed the defect straight from each supplied structure. At +4, +3, +2 and +1 that gave the state that counts, whose gain on relaxing is from there.", "With r²SCAN+rVV10, VASP also relaxed the states that are stable or nearly so in a larger supercell, of 96 atoms whose images lie 14.6 Å apart, and corrected them likewise. That changed their energies by −0.27 eV at +4, −0.26 eV at +3, +0.05 eV at +2, +0.01 eV at +1 and −0.07 eV at 0. In that cell they and the perfect crystal were last relaxed with four k-points in place of one, which by itself changed their energies by up to 0.08 eV. DD-RSH-CAM wasn't run in that cell, and its energies at those charges are given the same changes. A still larger cell might move a level by up to as much again, either way. Any other charge takes the change of the nearest one that was repeated.", "As the Fermi level rises through the gap, the defect's charge goes from +3 to +2, then +1, then 0. (+3/+2) lies 0.49 eV above the valence-band top and 0.66 eV below the conduction-band bottom. (+2/+1) lies 0.83 eV above the valence-band top and 0.33 eV below the conduction-band bottom. (+1/0) isn't settled: at a charge of 0, a further electron may well be held like the one before it, but this method can't show by how much. It isn't known whether the defect can turn negative.", "Counting from the valence-band top, the study from r²SCAN+rVV10's energies, in HSE06's gap of 1.0 eV, has (+3/+2) at 0.68 eV; (+2/+1) at 0.69 eV; (+1/0) not settled. That puts (+3/+2) 0.35 eV and (+2/+1) 0.34 eV below HSE06's conduction-band bottom.", "At a charge of +3, with one unpaired electron and 79% of the atoms' spin on one W, it has 4 As at 2.46 to 2.51 Å and 1 Al at 2.69 Å, and one Al atom has moved 2.8 Å away from it. At a charge of +2, with two unpaired electrons and 76% of the atoms' spin on one W, it has 1 Al at 2.61 Å, 6 As at 2.79 to 2.95 Å and 3 In at 2.87 to 2.94 Å. At a charge of +1, with one unpaired electron and 76% of the atoms' spin on one W, it has 1 Al at 2.60 Å, 3 In at 2.81 to 2.93 Å and 6 As at 2.82 to 3.10 Å.", "The defect's own relaxation in DD-RSH-CAM gained 0.01 eV at +6, 0.00 eV at +5, 0.01 eV at +4, 0.00 eV at +3, 0.01 eV at +2, 0.01 eV at +1, 0.01 eV at 0, 0.02 eV at −1, 0.02 eV at −2, 0.01 eV at −3 and 0.01 eV at −4.", "At a charge of +3 the defect can capture an electron from the conduction-band bottom, which frees 0.66 eV. The atoms then rearrange, by 36.8 amu^½ Å in mass-weighted distance, and give 0.39 eV to phonons. An atom moves by 1.5 Å or more, even to the nearest copy of the final structure. Any error in DD-RSH-CAM's gap passes into these energies. So this capture's relaxation may include a step from one well to another, which one pair of parabolas doesn't describe, and no phonon energy, Huang–Rhys factor, barrier or width is given. This isn't the light of a transition within W's own d or f shells, which wasn't calculated. This hybrid's light, as it's calculated here, wasn't checked against measurement. In r²SCAN+rVV10 a larger supercell with four k-points makes the relaxation energy 70% lower. If the defect's level is nearly degenerate, those four can hide a real Jahn–Teller distortion, and that cell's value may itself be too low. Neither cell's value is known to be right. This capture's own is the first cell's, so it and the distance, Huang–Rhys factor, barrier and emission that go with it can't be trusted. The zero-phonon line doesn't depend on it. The guest has a host atom's site at a charge of +3 but not at +2, so the zero-phonon line and any relaxation energy include that rearrangement, which a capture may not bring about.", "Where W has a partly filled d or f shell, its levels are less sure, since its starting structures and spins come mostly from semilocal functionals, and a hybrid too can misplace such a shell.", "These further numbers aren't settled. By DD-RSH-CAM's own states, at +6, +5, +4, +3, +2, +1, 0, −1, −2, −3 and −4, (+1/0) lies 0.11 eV inside the conduction band."]}, "run_times": ["HSE06 single point, with a search for lower states, in our DFT code (48 atoms): 197 s on 8 vCPUs (AMD EPYC).", "HSE06 relaxation, with a search for lower states, in our DFT code, 19 runs (48 to 49 atoms): 168 to 1,993 s each on 8 vCPUs (AMD EPYC, Intel Xeon).", "HSE06 band edges of the host in our DFT code, 2 runs (8 atoms): 11 to 29 s each on 16 vCPUs (AMD EPYC, Intel Xeon).", "HSE06 relaxation of the host's own cell in our DFT code (8 atoms): 22 s on 8 vCPUs (Intel Xeon).", "DD-RSH-CAM single point, with a search for lower states, in our DFT code (48 atoms): 288 s on 8 vCPUs (Intel Xeon).", "DD-RSH-CAM relaxation, with a search for lower states, in our DFT code, 19 runs (48 to 49 atoms): 293 to 2,903 s each on 8 vCPUs (AMD EPYC, Intel Xeon).", "DD-RSH-CAM band edges of the host in our DFT code, 2 runs (8 atoms): 16 to 19 s each on 16 vCPUs (AMD EPYC, Intel Xeon).", "DD-RSH-CAM relaxation of the host's own cell in our DFT code (8 atoms): 57 s on 8 vCPUs (Intel Xeon).", "HSE06 relaxation, with a search for lower states, in our DFT code, 5 runs (49 atoms): 17 to 27 s each on one H100.", "HSE06 single point, with a search for lower states, in our DFT code (49 atoms): 23 s on one H100.", "DD-RSH-CAM relaxation, with a search for lower states, in our DFT code, 5 runs (49 atoms): 24 to 37 s each on one H100.", "DD-RSH-CAM single point, with a search for lower states, in our DFT code (49 atoms): 22 s on one H100.", "HSE06 single point of a reference in our DFT code (1 atoms): 14 s on 8 vCPUs (AMD EPYC).", "r²SCAN+rVV10 single point, with a search for lower states, in our DFT code, 4 runs (48 to 49 atoms): 31 to 287 s each on 8 vCPUs (AMD EPYC, AMD EPYC 9755, Intel Xeon).", "r²SCAN+rVV10 single point of a reference in our DFT code (1 atoms): 9 s on 8 vCPUs (Intel Xeon)."]}